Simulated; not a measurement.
{"formula": "K2BeS2", "space_group": "Ibam", "property": "orbital make-up of the electronic states", "method": {"name": "r²SCAN, with Löwdin's projections of the states", "program": "our DFT code", "known_error": "In our tests on 61 crystals, our DFT code and VASP agreed within 0.05 eV on a centre and 1 point on a share nine times in ten, but another choice of orbitals often changes a share by 10 to 60% of itself, and typically moves a centre by 0.1 eV, or by 0.3 for an early metal's d and 0.7 for a metal's p."}, "notes": ["Our DFT code projects the states on free atoms' orbitals, made orthogonal by Löwdin's method, and our own script averages over energy, so counts and shares are approximate.", "A shell's centre is the mean energy of the middle 80% of its filled states, over all its element's atoms, and its marks are the means around their 10% and 90% points. Its count includes its share of the bonds, so a formally empty shell has one too.", "Energies are from the valence-band top, and states are counted down to −17 eV. A shell may have gaps between its marks, so its centre is a mean and needn't be a level. Weight in a distant band can pull a mark far out, and the centre too.", "The shares of the highest filled and the lowest empty state are means over any states that are degenerate with them. Those within 0.3 eV can differ, since a flatter band nearby can outweigh that state.", "The remaining notes are on the crystal's structure and ground state.", "The gap in r²SCAN is typically 20 to 30% too narrow, by our tests."], "caution": "Some of these results are doubtful; see the notes after them.", "structure": {"cell": {"a": 6.559, "b": 12.436, "c": 5.769}, "sites": [["K", "8j", 0.1683, 0.3538, 0], ["Be", "4a", 0, 0, 0.25], ["S", "8j", 0.1701, 0.0943, 0]], "relaxed_in": "r²SCAN", "starting_structure": "a calculated one, made by putting other elements into a structure from the Materials Project or the Crystallography Open Database and relaxing it with the learned potential PET-OMat"}, "values": {"filled_shells": {"K 3p": {"electrons_per_atom": 6.0, "centre_eV": -13.31, "lower_mark_eV": -13.6, "upper_mark_eV": -13.0}, "S 3p": {"electrons_per_atom": 5.0, "centre_eV": -1.49, "lower_mark_eV": -3.4, "upper_mark_eV": -0.3}}, "shares_within_0.3_eV_of_the_valence_band_top_percent": {"S 3p": 97, "the rest": 3}, "shares_within_0.3_eV_of_the_conduction_band_bottom_percent": {"S 3p": 4, "the rest": 96}, "shares_of_the_highest_filled_state_percent": {"S 3p": 98, "the rest": 2}, "shares_of_the_lowest_empty_state_percent": {"S 3p": 1, "the rest": 99}}, "ground_state": {"method": "r²SCAN", "program": "our DFT code", "energy_above_hull_meV_per_atom": 0, "magnetic_order": "none"}, "notes_on_the_results": {"notes": ["The highest energy at which K 3p holds most of the states is −13.16 eV, and the next band begins 0.95 eV above that.", "The rest of the states lies in shells that aren't named, such as most elements' outer s, or in no orbital, as between the atoms. At the conduction-band bottom it is so large that the named shells are a poor description. Most metals' empty p shells aren't projected on, so their neighbours' counts and shares take in part of that weight."]}, "run_times": {"this_property": ["Our DFT code, r²SCAN single point with density of states (10 atoms, 5×5×5 k-mesh, 11×11×11 k-mesh for the density of states): 28 s on 16 vCPUs (Intel Xeon)."]}}